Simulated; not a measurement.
{"formula": "NaPuAs2O7", "space_group": "P1", "property": "band gap", "method": {"name": "HSE06, without phonons or spin–orbit coupling", "program": "dft", "known_error": "We have no test on such magnets, and in our tests on four magnetic dioxides of actinides HSE06 missed the measured gap by 0.3 eV on average."}, "notes": ["Whether the gap is direct is judged in the zone of the magnetic cell, which is twice as large as the crystal's primitive cell and folds its bands.", "Spin–orbit coupling, which is left out, splits a partly filled f shell, and may change this gap markedly.", "The remaining notes are on the crystal's structure and ground state.", "A partly filled 5f shell has several states in r²SCAN, and a calculation can end in one that is up to 0.1 eV per atom above the lowest, with another gap and another ranking of the magnetic orders.", "r²SCAN puts the filled 5f levels of plutonium too high and the empty ones too low, so the real gap may be much wider than r²SCAN's, as it was by 1.5 to 2 eV in our tests of three dioxides.", "r²SCAN can choose the wrong magnetic order, or give one to a crystal that really has none."], "caution": "The crystal's structure or ground state is in some doubt; see the notes after the results.", "values": {"band_gap_eV": 3.5, "gap_type": "indirect, but nearly direct", "least_direct_gap_eV": 3.51, "band_gap_with_spin_orbit_eV": null}, "structure": {"cell": {"a": 5.26, "b": 5.627, "c": 5.832, "alpha": 82.99, "beta": 83.17, "gamma": 89.13}, "sites": [["Na", "1a", 0, 0, 0], ["Pu", "1a", 0.0279, 0.5889, 0.5883], ["As", "1a", 0.4623, 0.4812, 0.0201], ["As", "1a", 0.6113, 0.1012, 0.4353], ["O", "1a", 0.1821, 0.8417, 0.6772], ["O", "1a", 0.2565, 0.3634, 0.8623], ["O", "1a", 0.3078, 0.607, 0.242], ["O", "1a", 0.6353, 0.232, 0.1266], ["O", "1a", 0.6873, 0.6616, 0.8653], ["O", "1a", 0.8049, 0.8693, 0.3699], ["O", "1a", 0.8626, 0.3029, 0.5167]], "relaxed_in": "r²SCAN", "starting_structure": "a calculated one from the Alexandria database"}, "ground_state": {"method": "r²SCAN", "program": "dft", "energy_above_hull_meV_per_atom": 99, "band_gap_eV": 1.64, "band_gap_with_spin_orbit_eV": 1.4, "magnetic_order": "antiferromagnetic"}, "notes_on_the_results": {"notes": ["HSE06 with spin–orbit coupling isn't set up here for magnets. The change that the coupling makes in r²SCAN would leave a gap of 3.26 eV, but what it does to this partly filled shell there needn't hold in HSE06.", "The remaining notes are on the crystal's structure and ground state.", "The ground state's moments on plutonium are the spins alone, without the orbital moments that spin–orbit coupling brings. The real moments on plutonium, and their order, may be quite different, or they may vanish."]}, "run_times": {"this_property": ["HSE06 single point with band energies, 2 runs (22 atoms, 24 k-points, bands at 4 k-points, spin-polarised): 21 to 54 min each on 16 vCPUs (Intel Xeon).", "PBEsol+U single point, 2 runs (22 atoms, 8 k-points, spin-polarised): 34 s to 3.8 min each on 4 vCPUs (Intel Xeon).", "PBEsol+U search for the lowest filling of the orbitals (22 atoms, 8 k-points, spin-polarised, light settings): 2.4 min on 4 vCPUs (Intel Xeon).", "Together these used 20 vCPU-hours."]}}